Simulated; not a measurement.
{"formula": "SrZn2GaSn", "space_group": "I4mm", "property": "plasma frequency and Fermi velocity", "method": {"name": "r²SCAN", "program": "The DFT code and BoltzTraP2 26.3.1", "known_error": "In our tests on 28 metals, its plasma frequencies missed the measured ones by 13% in the median and were mostly too high, most of all in the magnets Fe and FeSn, at 1.7 and 2.6 times the measured."}, "notes": ["BoltzTraP2 interpolated the bands from 180 irreducible k-points. The sums over the Fermi surface are at 300 K, without spin–orbit coupling. The plasma frequency is Drude's, unscreened. All electrons are taken to have one mean free path λ, which isn't calculated. Correlations that make electrons heavier are left out."], "values": {"plasma_frequency_eV": 4.84, "rms_fermi_velocity_1e5_m_per_s": 9.04, "resistivity_times_mean_free_path_1e-16_ohm_m2": 20.1, "lowest_plasma_frequency_eV": 3.66, "highest_plasma_frequency_eV": 5.33, "resistivity_times_mean_free_path_along_best_axis_1e-16_ohm_m2": 17.2, "resistivity_times_mean_free_path_along_worst_axis_1e-16_ohm_m2": 30.9}, "structure": {"cell": {"a": 4.424, "c": 11.321}, "sites": [["Sr", "2a", 0, 0, 0], ["Zn", "4b", 0, 0.5, 0.2323], ["Ga", "2a", 0, 0, 0.6155], ["Sn", "2a", 0, 0, 0.3756]], "relaxed_in": "r²SCAN", "starting_structure": "a calculated one from the Open Quantum Materials Database"}, "ground_state": {"method": "r²SCAN", "program": "dft", "energy_above_hull_meV_per_atom": 11, "magnetic_order": "none"}, "notes_on_the_results": {"notes": ["The plasma frequency is 5.33 eV in the ab plane and 3.66 along c, with a root mean square of 4.84. On their own k-mesh, these sums have 0.24 states per eV and atom at the Fermi level.", "The resistivity times λ is 17.2 × 10⁻¹⁶ Ω m² in the ab plane and 30.9 along c, with a harmonic mean of 20.1."]}, "run_times": {"this_property": ["r²SCAN single point with band energies, 3 runs (5 atoms, 400 k-points): from 14 s (bands at 87 k-points) to 29 s (bands at 320 k-points) on 4 vCPUs (AMD EPYC), summing to 58 s.", "BoltzTraP2, band interpolation and Boltzmann transport, 2 runs (5 atoms, 3 bands): 7 s (180 irreducible k-points) and 8 s (87 irreducible k-points) on 4 vCPUs (AMD EPYC).", "Together these used 4.9 vCPU-minutes."]}}